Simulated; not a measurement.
{"formula": "HgWO3F2", "space_group": "P2_1/m", "property": "spin–orbit splittings at the band edges", "method": {"name": "r²SCAN with spin–orbit coupling", "program": "dft", "known_error": "In our tests on 11 semiconductors with no atom heavier than tellurium, r²SCAN's split-off energies were typically 5% under the measured ones (in Carrier and Wei, arXiv:cond-mat/0403409), while its gaps are usually too narrow, and its spin splittings have had only one test against measurement (Sakano et al., arXiv:1205.3005)."}, "notes": ["The bands, and so the gap, were made self-consistent with spin–orbit coupling, with no atom moved.", "The crystal has an inversion, which with time reversal keeps every level twofold, so no band's spins are split.", "Coordinates of k are in the reciprocal axes of the conventional cell.", "The remaining notes are on the crystal's structure and ground state.", "In a wide-gap oxide of Ti, V, Nb, Ta, Mo or W, the gap in r²SCAN is typically 0 to 15% below the measured edge of absorption, by our tests.", "With spin–orbit coupling a gap in r²SCAN is usually too narrow, so it needn't be nearer the real one than the gap without."], "caution": "The crystal's structure or ground state is in some doubt; see the notes after the results.", "structure": {"cell": {"a": 3.825, "b": 10.562, "c": 5.589, "beta": 108.62}, "sites": [["Hg", "2a", 0, 0, 0], ["W", "2e", 0.3122, 0.25, 0.5089], ["O", "2e", 0.8007, 0.25, 0.5545], ["O", "4f", 0.1776, 0.1209, 0.2938], ["F", "4f", 0.4056, 0.1288, 0.7985]], "relaxed_in": "r²SCAN", "starting_structure": "a calculated one from the Open Quantum Materials Database"}, "values": {"r²SCAN_gap_without_the_coupling_eV": 3.69, "r²SCAN_gap_with_the_coupling_eV": 3.56, "valence_top_at": "zone-boundary point k = (0.5, 0, 0)", "conduction_bottom_at": "near k = (0.13, 0, 0.12)", "valence_spin_splitting_meV": 0, "valence_spin_splitting_coefficient_α_eV_Å": 0, "conduction_spin_splitting_meV": 0, "conduction_spin_splitting_coefficient_α_eV_Å": 0}, "ground_state": {"method": "r²SCAN", "program": "dft", "energy_above_hull_meV_per_atom": 0, "magnetic_order": "none"}, "notes_on_the_results": {"notes": ["Without the coupling, neither edge is a threefold level that lies clear of the other bands, so no split-off energy is given.", "The remaining notes are on the crystal's structure and ground state.", "The crystal's relaxation moved far from the starting structure."]}, "run_times": {"this_property": ["r²SCAN+SOC single point with band energies (14 atoms, 48 k-points, with a search for the band edges over many further k-points): 11 s on 16 vCPUs (AMD EPYC)."]}}